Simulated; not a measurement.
{"formula": "Cu3SbTe4", "space_group": "Pmn2_1", "property": "electric field gradients and quadrupole couplings", "method": {"name": "r²SCAN+rVV10", "program": "dft", "known_error": "In our tests on 74 crystals, 83 quadrupole couplings of various elements lay typically 10% from the measured ones, and within 25% four times in five, though small ones can be far off."}, "notes": ["The gradients are for atoms at rest. Vzz is the tensor's principal value of largest size. A coupling is the size of eQVzz/h, for the isotope's tabulated quadrupole moment Q (Stone, IAEA, INDC(NDS)-0833, 2021). A site's number counts its element's sites in the structure's order.", "Spin–orbit coupling is left out, which can move the gradients at and beside Sb and Te. In our tests it moved some heavy elements' by next to nothing, and Bi's in Bi₂Se₃ by over half."], "caution": "Some of these results are doubtful; see the notes after them.", "structure": {"cell": {"a": 8.509, "b": 7.309, "c": 7.041}, "sites": [["Cu", "2a", 0, 0.1679, 0], ["Cu", "4b", 0.2496, 0.6692, 0.0023], ["Sb", "2a", 0, 0.8321, 0.5012], ["Te", "2a", 0, 0.1934, 0.6397], ["Te", "2a", 0, 0.8342, 0.0973], ["Te", "4b", 0.2285, 0.3477, 0.1419]], "relaxed_in": "r²SCAN+rVV10", "starting_structure": "a guess, made by putting other elements into another crystal's structure, and relaxing or resizing it with learned potentials"}, "values": {"sites": {"Cu1": {"Vzz_1e21_V_per_m2": 0.59, "asymmetry": 0.78, "Vzz_axis": "at 25° to its shortest bond (to Te)", "isotope": "63Cu", "quadrupole_coupling_size_MHz": 3.13, "highest_NQR_line_MHz": 1.72}, "Cu2": {"Vzz_1e21_V_per_m2": -1.41, "asymmetry": 0.87, "Vzz_axis": "at 85° to its shortest bond (to Te)", "isotope": "63Cu", "quadrupole_coupling_size_MHz": 7.48, "highest_NQR_line_MHz": 4.18}, "Sb": {"Vzz_1e21_V_per_m2": -0.98, "asymmetry": 0.34, "isotope": "121Sb", "quadrupole_coupling_size_MHz": 12.8, "highest_NQR_line_MHz": 3.77}, "Te1": {"Vzz_1e21_V_per_m2": 54.0, "asymmetry": 0.08}, "Te2": {"Vzz_1e21_V_per_m2": 54.3, "asymmetry": 0.05}, "Te3": {"Vzz_1e21_V_per_m2": 52.5, "asymmetry": 0.05}}}, "ground_state": {"method": "r²SCAN+rVV10", "program": "dft", "energy_above_hull_meV_per_atom": 39, "magnetic_order": "none"}, "notes_on_the_results": {"notes": ["At Cu1, a coarser mesh of k-points changes the gradient by 13%.", "At Cu2, a coarser mesh of k-points changes the gradient by 6%.", "By Löwdin's projections, Cu1's d orbitals hold 9.79 electrons, and dxy + dx²−y² − (dxz + dyz)/2 − dz² is +0.02, with z along the axis of Vzz; Cu2's d orbitals hold 9.79 electrons, and dxy + dx²−y² − (dxz + dyz)/2 − dz² is −0.03, with z along the axis of Vzz. These counts move charge from anions to cations, so they compare only between sites with like neighbours, and to about 0.03 electron. A positive imbalance makes Vzz more positive, but uneven p orbitals, which aren't counted, often outweigh it.", "At Sb, Te1, Te2 and Te3, a coarser mesh of k-points may change the gradient by up to a quarter, or by 0.04 × 10²¹ V/m² where it is small.", "Where the asymmetry is near 1, Vzz's sign and axis say little.", "The remaining notes are on the crystal's structure and ground state.", "Another structure of this formula, one built by analogy with a form of Cu₃SbSe₄, in space group I-42m, lies 11 meV per atom below the crystal."]}, "run_times": {"this_property": ["r²SCAN+rVV10 single point with electric field gradients, 2 runs (16 atoms): 34 s (200 k-points) and 63 s (420 k-points) on 16 vCPUs (AMD EPYC).", "r²SCAN+rVV10 single point (16 atoms, 200 k-points): 48 s on 16 vCPUs (AMD EPYC).", "Together these used 39 vCPU-minutes."]}}